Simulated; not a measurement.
{"formula": "Gd2SnS5", "space_group": "Pbam", "property": "phonon spectrum", "method": {"name": "harmonic phonons by finite displacements in r²SCAN", "program": "The DFT code for the forces and phonopy 4.13 for the interpolation, with our own scripts for the force constants and sums", "known_error": "In our tests of r²SCAN on magnetic insulators, mostly with a U, the highest optical frequency at Γ, without any longitudinal shift, was typically 1% from the measured one and at worst 35% (17 crystals), and the entropy, which lacks the spins' part, up to 22% too low (4)."}, "notes": ["The force constants are from frozen waves at 8 distinct wavevectors, on a superlattice that is at least 7 Å across.", "On a superlattice under 10 Å across the displacements may be off by 5% or more, since it has few of the long waves on which they rest.", "The sums over the modes are given whether or not the crystal survives to each temperature, and leave out anharmonicity, thermal expansion and the spins' part.", "An instability between the calculated wavevectors could be missed, as could a weak one to a uniform strain.", "The Debye temperature is that of a Debye spectrum with the same mean frequency, and can lie far from the usual one, which rests on the sound waves.", "The dispersion's lines are in the reciprocal axes of the conventional cell, and run from Γ up to the wave that doubles the primitive cell. A point with * is interpolated, which is least sure for the lowest branches, and can make a real mode imaginary. On a superlattice under 10 Å across, a low mode with * can be off by half or more, as one was in our test of HfVGe. Without the LO–TO splitting, its longitudinal modes may be too low at ζ = 0, and any interpolated point is less sure.", "Wavevectors q are in the reciprocal axes of the conventional cell.", "The values leave out spin–orbit coupling.", "The remaining notes are on the crystal's structure and ground state.", "r²SCAN can choose the wrong magnetic order, or give one to a crystal that really has none."], "caution": "Some of these results are doubtful; see the notes after them.", "structure": {"cell": {"a": 7.794, "b": 11.368, "c": 3.836}, "sites": [["Gd", "4g", 0.0311, 0.327, 0], ["Sn", "2b", 0, 0, 0.5], ["S", "2d", 0, 0.5, 0.5], ["S", "4g", 0.1701, 0.0939, 0], ["S", "4h", 0.1737, 0.8058, 0.5]], "relaxed_in": "r²SCAN", "starting_structure": "a measured one from the Crystallography Open Database"}, "values": {"has_imaginary_modes": false, "highest_frequency_cm-1": 347, "optical_frequencies_at_gamma_cm-1": [55, 63, 68, 70, 77, 78, 80, 92, 101, 106, 106, 125, 127, 133, 133, 151, 160, 175, 177, 180, 182, 185, 191, 202, 222, 223, 230, 234, 240, 246, 247, 248, 248, 249, 275, 276, 278, 282, 284, 290, 295, 317, 323, 330, 341], "frequencies_at_zone_boundary_cm-1": {"q = (0, 1/2, 0)": [34, 34, 43, 43, 72, 72, 77, 77, 83, 83, 90, 90, 95, 95, 110, 110, 149, 149, 158, 158, 176, 176, 181, 181, 184, 184, 225, 225, 234, 234, 242, 242, 242, 242, 249, 249, 268, 268, 279, 279, 290, 290, 294, 294, 327, 327, 340, 340], "q = (1/2, 0, 0)": [45, 45, 52, 52, 69, 69, 78, 78, 86, 86, 86, 86, 93, 93, 130, 130, 137, 137, 160, 160, 177, 177, 178, 178, 184, 184, 211, 211, 230, 230, 233, 233, 254, 254, 264, 264, 266, 266, 272, 272, 284, 284, 308, 308, 316, 316, 336, 336], "q = (0, 0, 1/2)": [58, 69, 72, 77, 78, 80, 85, 88, 94, 96, 100, 109, 119, 141, 145, 155, 164, 166, 170, 170, 178, 193, 194, 194, 200, 204, 217, 222, 224, 227, 228, 241, 249, 257, 258, 263, 268, 271, 276, 281, 291, 292, 298, 308, 311, 318, 330, 335], "q = (1/2, 1/2, 0)": [60, 60, 61, 61, 68, 68, 69, 69, 83, 83, 90, 90, 100, 100, 104, 104, 152, 152, 159, 159, 176, 176, 178, 178, 178, 178, 209, 209, 233, 233, 239, 239, 249, 249, 267, 267, 271, 271, 271, 271, 273, 273, 312, 312, 318, 318, 335, 335], "q = (0, 1/2, 1/2)": [62, 62, 77, 77, 79, 79, 91, 91, 95, 95, 105, 105, 122, 122, 155, 155, 168, 168, 168, 168, 185, 185, 197, 197, 202, 202, 222, 222, 224, 224, 230, 230, 252, 252, 266, 266, 268, 268, 277, 277, 292, 292, 303, 303, 315, 315, 332, 332], "q = (1/2, 1/2, 1/2)": [63, 63, 72, 72, 82, 82, 90, 90, 97, 97, 106, 106, 123, 123, 154, 154, 160, 160, 170, 170, 178, 178, 211, 211, 215, 215, 218, 218, 235, 235, 237, 237, 238, 238, 251, 251, 258, 258, 276, 276, 308, 308, 309, 309, 310, 310, 328, 328], "q = (1/2, 0, 1/2)": [63, 63, 72, 72, 82, 82, 91, 91, 95, 95, 100, 100, 132, 132, 154, 154, 157, 157, 169, 169, 179, 179, 212, 212, 215, 215, 216, 216, 226, 226, 237, 237, 243, 243, 252, 252, 257, 257, 277, 277, 308, 308, 308, 308, 311, 311, 328, 328]}, "dispersion_cm-1": {"(ζ, 0, 0)": {"ζ = 0": [0, 0, 0, 55, 63, 68, 70, 77, 78, 81, 92, 101, 106, 106, 125, 127, 133, 133, 151, 161, 175, 177, 180, 182, 185, 191, 202, 222, 223, 230, 234, 240, 246, 247, 247, 248, 249, 275, 276, 278, 282, 284, 290, 295, 317, 323, 330, 341], "ζ = 1/4*": [26, 29, 47, 54, 64, 66, 73, 76, 80, 81, 89, 91, 99, 111, 126, 131, 132, 140, 159, 159, 176, 177, 179, 181, 184, 185, 207, 217, 225, 233, 235, 237, 237, 250, 257, 259, 264, 267, 274, 275, 279, 287, 294, 303, 316, 328, 329, 339], "ζ = 1/2": [45, 45, 52, 52, 69, 69, 78, 78, 86, 86, 86, 86, 93, 93, 130, 130, 137, 137, 160, 160, 177, 177, 178, 178, 184, 184, 211, 211, 230, 230, 233, 233, 254, 254, 264, 264, 266, 266, 272, 272, 284, 284, 308, 308, 316, 316, 336, 336]}, "(0, ζ, 0)": {"ζ = 0": [0, 0, 0, 55, 63, 68, 70, 77, 78, 81, 92, 101, 106, 106, 125, 127, 133, 133, 151, 161, 175, 177, 180, 182, 185, 191, 202, 222, 223, 230, 234, 240, 246, 247, 247, 248, 249, 275, 276, 278, 282, 284, 290, 295, 317, 323, 330, 341], "ζ = 1/4*": [19, 23, 34, 52, 60, 72, 75, 75, 80, 85, 92, 93, 106, 108, 109, 110, 140, 149, 155, 159, 176, 177, 180, 182, 185, 187, 223, 225, 230, 231, 237, 241, 244, 245, 248, 248, 249, 275, 277, 281, 282, 285, 292, 295, 321, 325, 332, 347], "ζ = 1/2": [34, 34, 43, 43, 72, 72, 77, 77, 83, 83, 90, 90, 95, 95, 110, 110, 149, 149, 158, 158, 176, 176, 181, 181, 184, 184, 225, 225, 234, 234, 242, 242, 242, 242, 249, 249, 268, 268, 279, 279, 290, 290, 294, 294, 327, 327, 340, 340]}, "(0, 0, ζ)": {"ζ = 0": [0, 0, 0, 55, 63, 68, 70, 77, 78, 81, 92, 101, 106, 106, 125, 127, 133, 133, 151, 161, 175, 177, 180, 182, 185, 191, 202, 222, 223, 230, 234, 240, 246, 247, 247, 248, 249, 275, 276, 278, 282, 284, 290, 295, 317, 323, 330, 341], "ζ = 1/4*": [52, 57, 60, 63, 68, 88, 90, 92, 100, 103, 106, 110, 114, 115, 126, 137, 138, 143, 152, 156, 186, 188, 188, 194, 204, 206, 211, 215, 215, 233, 237, 242, 242, 251, 252, 258, 268, 275, 277, 277, 287, 289, 296, 301, 305, 315, 326, 331], "ζ = 1/2": [58, 69, 72, 77, 78, 80, 85, 88, 94, 96, 100, 109, 119, 141, 145, 155, 164, 166, 170, 170, 178, 193, 194, 194, 200, 204, 217, 222, 224, 227, 228, 241, 249, 257, 258, 263, 268, 271, 276, 281, 291, 292, 298, 308, 311, 318, 330, 335]}}, "density_of_states": {"bin_width_cm-1": 20, "percent_of_modes": [0, 1, 3, 9, 10, 6, 4, 6, 5, 8, 6, 9, 8, 8, 7, 6, 5, 0]}, "mean_frequency_cm-1": 191, "mean_frequency_by_element_cm-1": {"Gd": 102, "Sn": 136, "S": 237}, "debye_temperature_of_the_mean_frequency_K": 366, "widest_gap_cm-1": 0, "zero_point_energy_meV_per_atom": 35.4, "vibrational_free_energy_meV_per_atom": {"50 K": 35, "100 K": 32, "200 K": 14, "298 K": -13, "600 K": -139, "1000 K": -366}, "vibrational_entropy_J_per_K_mol_atoms": {"50 K": 3.1, "100 K": 10.0, "200 K": 22.4, "298 K": 31.2, "600 K": 47.9, "1000 K": 60.5}, "isochoric_heat_capacity_J_per_K_mol_atoms": {"50 K": 6.2, "100 K": 14.1, "200 K": 21.0, "298 K": 23.0, "600 K": 24.4, "1000 K": 24.8}, "isochoric_specific_heat_at_298_K_J_per_g_K": 0.31, "mean_on_site_force_constant_N_per_m": {"Gd": 116, "Sn": 164, "S": 113}, "rms_displacement_along_one_axis_at_298_K_Å": {"Gd": 0.084, "Sn": 0.081, "S": 0.084}, "rms_displacement_along_one_axis_at_0_K_Å": {"Gd": 0.035, "Sn": 0.036, "S": 0.05}, "rms_displacement_by_axis_at_298_K_Å": {"Gd": {"a": 0.098, "b": 0.081, "c": 0.072}, "Sn": {"a": 0.091, "b": 0.079, "c": 0.073}, "S": {"a": 0.086, "b": 0.085, "c": 0.082}}}, "ground_state": {"method": "r²SCAN", "program": "dft", "energy_above_hull_meV_per_atom": 2, "magnetic_order": "antiferromagnetic"}, "notes_on_the_results": {"notes": ["No Born charges could be had, so the LO–TO splitting is left out near Γ, and the top of each band of modes may be too low. So may the highest frequency, and any gap between the bands may be too wide or not be real.", "The zone's boundary is listed only where a wave doubles the cell. The softest mode there has 64% of its kinetic energy on Gd, 21% on S and 16% on Sn, and moves the atoms mostly along a. Gd moves furthest.", "The spectrum has no gap wider than 6 cm⁻¹.", "The forces are those of its calculated antiferromagnetic order at 0 K.", "The remaining notes are on the crystal's structure and ground state.", "In r²SCAN, a gap as narrow as this crystal's is often half the real one, or less."]}, "run_times": {"this_property": ["r²SCAN single point, 74 runs (spin-polarised): from 40 s (16 atoms, 192 k-points) to 3.1 min (32 atoms, 96 k-points) on 16 vCPUs (AMD EPYC), summing to 2.4 h.", "PBEsol single point, 2 runs (16 atoms, spin-polarised): 16 s (24 k-points) and 52 s (128 k-points) on 4 vCPUs (AMD EPYC).", "PBEsol single point (16 atoms, 270 k-points, spin-polarised): 27 s on 16 vCPUs (AMD EPYC).", "PBEsol relaxation (16 atoms, 60 k-points, spin-polarised, 6 steps): 19 s on 16 vCPUs (AMD EPYC).", "PBEsol single point with band energies, 3 runs (16 atoms, 270 k-points, spin-polarised): from 24 s (bands at 7 k-points) to 96 s (bands at 121 k-points) on 16 vCPUs (AMD EPYC), summing to 2.5 min.", "phonopy, phonon spectrum and thermal properties from given force constants (16 atoms): 1 s on 4 vCPUs (AMD EPYC).", "phonopy, phonon density of states from given force constants (16 atoms): 1 s on 4 vCPUs (AMD EPYC).", "phonopy, phonon dispersion from given force constants (16 atoms): 1 s on 4 vCPUs (AMD EPYC).", "Together these used 40 vCPU-hours."]}}